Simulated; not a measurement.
{"formula": "UNi2Sn", "space_group": "Fm-3m", "property": "relaxed structure and formation energy", "method": {"name": "r²SCAN", "program": "dft", "known_error": "On compounds of Pa to Cm in our tests, with or without rVV10, it missed over 50 measured formation enthalpies by 0.07 to 0.08 eV per atom and 147 volumes by 2.2% on average."}, "notes": ["A learned potential took the relaxation's first steps, and DFT finished it. No distortion of lower symmetry was looked for, except any that an order of spins or orbitals brings, so the crystal may be unstable against one.", "The values with spin–orbit coupling rest on a further run, with no atom moved and the spins started along c. All the others leave it out. With Pa to Cm we haven't tested the coupling's effect on the formation energy, which can differ much between functionals.", "The hull is built from a list of measured and predicted phases of these elements, in the same method. Most of those were relaxed by a learned potential and then loosely by DFT, which in a few left the potential's cell as it was.", "In our tests the cohesive energies of 22 transition metals missed by 0.4 eV per atom on average, and a compound carries its elements' errors in proportion.", "In our tests the cohesive energies of Th to Cm missed by up to 1 eV per atom.", "The states at the Fermi level are averaged over about 0.1 eV.", "Our list of phases has no other structure of this formula, so none was compared.", "r²SCAN puts grey tin, the reference for Sn, about 0.1 eV per atom too far below white tin, the metal (against the real difference in Mehl et al., arXiv:2010.07168). So a metal's formation energy can be about 0.1 eV too high for each Sn atom, as our fit to measured intermetallics also finds, with a wide scatter. That changes its energy above the hull only where elemental Sn is a competing phase.", "A partly filled 5f shell has several states in r²SCAN, and a calculation can end in one that is up to 0.1 eV per atom above the lowest, with another gap and another ranking of the magnetic orders. In our tests, r²SCAN's volumes for metals with moments on uranium ran from 4% too small to 7% too large.", "The moments on uranium are the spins alone, without the orbital moment, which opposes the spin and is usually as large or larger. The real moments on uranium, and their order, may be quite different, and in many such metals they vanish.", "Uranium has no stable isotope, so this crystal is radioactive.", "DFT can miss strong correlation in the 5f bands of uranium, so the real states at the Fermi level may be quite different.", "r²SCAN can give a metal moments that are too large, or that the real one lacks, and can choose the wrong order."], "caution": "Some of these results are doubtful; see the notes after them.", "structure": {"cell": {"a": 6.486}, "sites": [["U", "4a", 0, 0, 0], ["Ni", "8c", 0.25, 0.25, 0.25], ["Sn", "4b", 0.5, 0.5, 0.5]], "relaxed_in": "r²SCAN", "before_relaxation": {"source": "a measured one from the Crystallography Open Database", "space_group": "Fm-3m", "cell": {"a": 6.485}, "sites": [["U", "4a", 0, 0, 0], ["Ni", "8c", 0.25, 0.25, 0.25], ["Sn", "4b", 0.5, 0.5, 0.5]]}}, "values": {"formation_energy_eV_per_atom": -0.261, "energy_above_hull_meV_per_atom": 49, "cohesive_energy_eV_per_atom": 4.77, "band_gap_eV": 0.0, "states_at_fermi_level_per_eV_per_atom": 1.26, "unenhanced_sommerfeld_coefficient_mJ_per_K2_per_mol_of_atoms": 2.96, "density_g_per_cm3": 11.54, "volume_Å3_per_atom": 17.05, "magnetic_order": "antiferromagnetic", "kind_of_order_is_decided_in_this_method": true, "net_moment_μB_per_formula_unit": 0.0, "formation_energy_with_spin_orbit_eV_per_atom": -0.281, "band_gap_with_spin_orbit_eV": 0.0, "states_at_fermi_level_with_spin_orbit_per_eV_per_atom": 1.28, "dimensions_of_bonding": 3, "is_polar": false, "nearest_neighbours_Å": {"Ni–Sn": 2.81, "U–Ni": 2.81}, "neighbours": {"U": "8 Ni at 2.81 Å and 6 Sn at 3.24 Å", "Ni": "4 Sn at 2.81 Å, 4 U at 2.81 Å and 6 Ni at 3.24 Å", "Sn": "8 Ni at 2.81 Å and 6 U at 3.24 Å"}, "lowest_mixture_of_other_formulas": [{"formula": "UNiSn", "space_group": "F-43m", "share_of_atoms": 0.571, "formation_energy_eV_per_atom": -0.366, "structure_is_from": "the Materials Project"}, {"formula": "UNi4", "space_group": "C2/m", "share_of_atoms": 0.298, "formation_energy_eV_per_atom": -0.24, "structure_is_by_analogy": true}, {"formula": "Ni6Sn5", "space_group": "C2/c", "share_of_atoms": 0.131, "formation_energy_eV_per_atom": -0.226, "structure_is_from": "our own calculations"}], "energy_above_that_mixture_meV_per_atom": 49}, "measured": ["Measured at an unlisted temperature: a = 6.485 Å (Takabatake et al., Journal of the Physical Society of Japan 59, 16, 1990; COD 1539137). The relaxed volume is 0.1% larger.", "Measured: volume 17.05 Å³/atom (diffraction)."], "notes_on_the_results": {"notes": ["The formation energy is relative to α-U, ferromagnetic fcc Ni and grey Sn.", "The relaxed crystal is itself among the listed phases, and the Materials Project or the COD lists a sample in its space group.", "In its magnetic order, a distortion strains the crystal by up to 1.4%, which is averaged out in the structure that is given."]}, "run_times": {"relaxation_and_ground_state": ["r²SCAN single point, 10 runs: from 4 s (4 atoms, 9×9×9 k-mesh, light settings) to 2.2 min (8 atoms, 640 k-points, spin-polarised) on 4 vCPUs (AMD EPYC), summing to 7.4 min.", "r²SCAN single point (16 atoms, 216 k-points, spin-polarised, light settings): 46 s on 16 vCPUs (AMD EPYC).", "r²SCAN relaxation (4 atoms, 8×8×8 k-mesh, spin-polarised, 5 steps): 35 s on 4 vCPUs (AMD EPYC).", "r²SCAN relaxation, 3 runs (spin-polarised): from 32 s (4 atoms, 15×15×15 k-mesh, 4 steps) to 62 s (8 atoms, 256 k-points, 4 steps) on 16 vCPUs (AMD EPYC), summing to 2.2 min.", "r²SCAN single point with band energies (8 atoms, 640 k-points, bands at 157 k-points, spin-polarised): 24 s on 16 vCPUs (AMD EPYC).", "r²SCAN single point with density of states (8 atoms, 245 k-points, 1,960-point k-mesh for the density of states, spin-polarised): 17 s on 16 vCPUs (AMD EPYC).", "r²SCAN+SOC single point with density of states (8 atoms, 245 k-points, 1,960-point k-mesh for the density of states): 4.3 min on 16 vCPUs (AMD EPYC).", "Together these used 2.7 vCPU-hours."]}}